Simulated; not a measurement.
{"formula": "MgV2O6", "space_group": "Pbcn", "property": "effective masses", "method": {"name": "r²SCAN without spin–orbit coupling or phonons, as the bare bands' conductivity masses, averaged over each edge's carriers at 300 K", "program": "The DFT code and BoltzTraP2 26.3.1"}, "notes": ["A carrier's mass is the harmonic mean over directions.", "The distance to the next band is the least at one k-point, among the states within 0.1 eV of the edge.", "Coordinates of k are in the reciprocal axes of the conventional cell.", "The remaining notes are on the crystal's structure and ground state.", "A real form can lie above another if it is made at high pressure or temperature. DFT can also misrank two forms, as r²SCAN puts rutile above anatase, and hcp Co above bcc.", "In our tests on thirteen oxides of pentavalent V, the gap in r²SCAN was from 13% narrower than the measured one to 30% wider, and more often wider."], "caution": "Some of these results are doubtful; see the notes after them.", "structure": {"cell": {"a": 13.549, "b": 5.571, "c": 4.799}, "sites": [["Mg", "4c", 0, 0.1828, 0.25], ["V", "8d", 0.1624, 0.3154, 0.7452], ["O", "8d", 0.0837, 0.1219, 0.6021], ["O", "8d", 0.0987, 0.401, 0.0476], ["O", "8d", 0.2464, 0.3618, 0.4021]], "relaxed_in": "r²SCAN", "starting_structure": "a calculated one from the Materials Project"}, "values": {"electron_mass_mₑ": 5.7, "electron_masses_by_direction_mₑ": {"along c": 3.7, "along b": 5.5, "along a": 13}, "electron_density_of_states_mass_mₑ": 7.1, "effective_density_of_conduction_states_at_300_K_per_cm3": 4.8e+20, "conduction_bottom_at": "near k = (0, 0.36, 0)", "distance_to_the_next_conduction_band_eV": 0.0, "hole_mass_mₑ": 3.2, "hole_masses_by_direction_mₑ": {"along c": 2.4, "along a": 2.6, "along b": 7.4}, "hole_density_of_states_mass_mₑ": 4.1, "effective_density_of_valence_states_at_300_K_per_cm3": 2.1e+20, "valence_top_at": "Γ", "distance_to_the_next_valence_band_eV": 0.0}, "ground_state": {"method": "r²SCAN", "program": "dft", "energy_above_hull_meV_per_atom": 21, "magnetic_order": "none"}, "notes_on_the_results": {"notes": ["The remaining notes are on the crystal's structure and ground state.", "The crystal lies 21 meV per atom above another structure of this formula, one built by analogy with a form of NiV₂O₆, in space group C2/c."], "on_the_method": {"known_error": "We have no test on bands as narrow as its electrons' and holes', whose masses depend strongly on the functional, and whose real carriers often hop as small polarons."}}, "run_times": {"this_property": ["r²SCAN single point with band energies, 6 runs (36 atoms, 24 k-points): from 15 s (bands at 40 k-points) to 77 s (bands at 320 k-points) on 16 vCPUs (AMD EPYC), summing to 4.1 min.", "r²SCAN single point with band energies (36 atoms, 24 k-points, bands at 1 k-point): 19 s on 4 vCPUs (AMD EPYC).", "BoltzTraP2, band interpolation and Boltzmann transport (36 atoms, 17 bands, 393 irreducible k-points): 24 s on 4 vCPUs (AMD EPYC).", "Together these used 69 vCPU-minutes."]}}